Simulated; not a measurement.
{"formula": "SrCaPI", "space_group": "R3m", "property": "spin–orbit splittings at the band edges", "method": {"name": "r²SCAN with spin–orbit coupling", "program": "dft", "known_error": "In our tests on 11 semiconductors with no atom heavier than tellurium, r²SCAN's split-off energies were typically 5% under the measured ones (in Carrier and Wei, arXiv:cond-mat/0403409), while its gaps are usually too narrow, and its spin splittings have had only one test against measurement (Sakano et al., arXiv:1205.3005)."}, "notes": ["The bands, and so the gap, were made self-consistent with spin–orbit coupling, with no atom moved.", "Coordinates of k are in the reciprocal axes of the conventional cell.", "The remaining notes are on the crystal's structure and ground state.", "The gap in r²SCAN+rVV10 is typically 20 to 30% too narrow, by our tests."], "values": {"r²SCAN_gap_without_the_coupling_eV": 1.9, "r²SCAN_gap_with_the_coupling_eV": 1.87, "valence_top_at": "Γ", "conduction_bottom_at": "zone-boundary point k = (0, 0.5, 1)", "valence_spin_splitting_meV": 0, "valence_spin_splitting_coefficient_α_eV_Å": "under 0.05", "conduction_spin_splitting_meV": 0, "conduction_spin_splitting_coefficient_α_eV_Å": "under 0.05"}, "structure": {"cell": {"a": 4.393, "c": 22.712}, "sites": [["Sr", "3a", 0, 0, 0], ["Ca", "3a", 0, 0, 0.4621], ["P", "3a", 0, 0, 0.7363], ["I", "3a", 0, 0, 0.2285]], "relaxed_in": "r²SCAN+rVV10", "starting_structure": "a calculated one from the Open Quantum Materials Database"}, "ground_state": {"method": "r²SCAN+rVV10", "program": "dft", "energy_above_hull_meV_per_atom": 7, "magnetic_order": "none"}, "notes_on_the_results": {"notes": ["Without the coupling, neither edge is a threefold level that lies clear of the other bands, so no split-off energy is given.", "Spins at the valence edge: the band's two branches lie within 1 meV of each other. Near Γ they have no splitting that is linear in k, or one with a coefficient under 0.05 eV Å.", "Spins at the conduction edge: the band's two branches lie within 1 meV of each other. Near the zone-boundary point k = (0, 0.5, 1) they have no splitting that is linear in k, or one with a coefficient under 0.05 eV Å. The fit gives about 0.010, which is too small to be resolved here."]}, "run_times": {"this_property": ["r²SCAN single point, 2 runs (4 atoms): 3 s (81 k-points) and 5 s (338 k-points) on 4 vCPUs (AMD EPYC).", "r²SCAN single point with band energies, 2 runs (4 atoms, 81 k-points): 5 s (bands at 8 k-points) and 6 s (bands at 69 k-points) on 4 vCPUs.", "r²SCAN+SOC single point with band energies (4 atoms, 81 k-points, with a search for the band edges over many further k-points): 9 s on 16 vCPUs (Intel Xeon).", "Together these used 3.7 vCPU-minutes."]}}